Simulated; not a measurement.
{"formula": "FeCo5Al6", "space_group": "Cmmm", "property": "a calculation that gave no result", "of": {"calculation": "magnetocrystalline anisotropy", "settings": {"functional": "r2SCAN", "self-consistent": false}}, "method": {"name": "magnetocrystalline anisotropy, for the crystal as relaxed in r²SCAN", "program": "dft"}, "notes": ["The remaining notes are on the crystal's structure and ground state.", "r²SCAN puts the magnetic metals Cr, Fe and Co too low in energy beside many of their compounds, so one that has been made can seem unstable, most of all where that element is among its competing phases."], "caution": "The crystal's structure or ground state is in some doubt; see the notes after the results.", "structure": {"cell": {"a": 3.995, "b": 11.985, "c": 5.653}, "sites": [["Fe", "2a", 0, 0, 0], ["Co", "2d", 0, 0, 0.5], ["Co", "4i", 0, 0.3319, 0], ["Co", "4j", 0, 0.3323, 0.5], ["Al", "4l", 0, 0.5, 0.2474], ["Al", "8n", 0, 0.1656, 0.2482]], "relaxed_in": "r²SCAN", "starting_structure": "a calculated one from the Alexandria database"}, "ground_state": {"method": "r²SCAN", "program": "dft", "energy_above_hull_meV_per_atom": 9, "magnetic_order": "ferrimagnetic", "kind_of_order_is_decided_in_this_method": false}, "notes_on_the_results": {"notes": ["The anisotropy is not settled, since in r²SCAN the moments shrink to 0.07 μB or less, from 0.11 in the ground state.", "The remaining notes are on the crystal's structure and ground state.", "The magnetic order is undecided, since the lowest states are too close to rank with confidence. DFT often gives a metal weak moments that the real one lacks, so this one's may not be real."]}, "run_times": {"this_calculation": ["r²SCAN single point with force-theorem magnetic anisotropy (12 atoms, 420 k-points, spin-polarised): 2.3 min on 16 vCPUs (Intel Xeon)."]}}